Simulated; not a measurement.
{"formula": "KPbCo2Br8", "space_group": "R-3", "property": "band gap", "method": {"name": "HSE06, without phonons or spin–orbit coupling", "program": "dft", "known_error": "In our tests on 44 magnetic insulators of 3d metals, HSE06 missed the measured gap, mostly an edge of absorption, by 0.7 eV on average, and was usually too wide."}, "notes": ["Whether the gap is direct is judged in the zone of the magnetic cell, which is twice as large as the crystal's primitive cell and folds its bands.", "Spin–orbit coupling, which is left out, may narrow or close this gap.", "In our tests on 186 insulators with lead, it took 0.3 eV off the gap in the median, and up to 1.4.", "HSE06 can hold up moments and open a false gap in a compound that is really a metal, as many with one d electron or a mixed valence are.", "HSE06 with spin–orbit coupling isn't set up here for magnets.", "The remaining notes are on the crystal's structure and ground state.", "r²SCAN+U+rVV10 can choose the wrong magnetic order, or give one to a crystal that really has none."], "caution": "The crystal's structure or ground state is in some doubt; see the notes after the results.", "structure": {"cell": {"a": 6.757, "c": 28.452}, "sites": [["K", "3a", 0, 0, 0], ["Pb", "3b", 0, 0, 0.5], ["Co", "6c", 0, 0, 0.2523], ["Br", "6c", 0, 0, 0.3348], ["Br", "18f", 0.0199, 0.3654, 0.559]], "relaxed_in": "r²SCAN+U+rVV10 (U = 2.3 eV on Co)", "starting_structure": "a calculated one from the Alexandria database"}, "values": {"band_gap_eV": 0.17, "gap_type": "indirect", "least_direct_gap_eV": 0.24, "band_gap_with_spin_orbit_eV": null, "sizes_of_the_largest_moments_within_atomic_spheres_μB": {"Co": 2.59, "Pb": 0.11, "Br": 0.1}}, "ground_state": {"method": "r²SCAN+U+rVV10", "program": "dft", "energy_above_hull_meV_per_atom": 110, "band_gap_eV": 0.0, "band_gap_with_spin_orbit_eV": 0.0, "magnetic_order": "antiferromagnetic", "kind_of_order_is_decided_in_this_method": false}, "notes_on_the_results": {"notes": ["The remaining notes are on the crystal's structure and ground state.", "The magnetic order is undecided, since the lowest states are too close to rank with confidence.", "In its magnetic order, a distortion strains the crystal by up to 0.3% and shifts atoms by up to 0.02 Å, which is averaged out in the structure that is given.", "The ground state's Fermi level lies about 0.1 eV below a gap of about 2.6 eV, with 2 holes between them for every 24 atoms.", "The crystal comes out as a metal with its U, which suits insulators: a U favours moments, and an order of charges or orbitals that would open a gap can be missed."]}, "run_times": {"this_property": ["HSE06 single point with band energies, 5 runs (24 atoms, 12 k-points, spin-polarised): from 1.7 min to 2.5 min (both of those: bands at 12 k-points) on 32 vCPUs (Intel Xeon), summing to 11 min.", "PBEsol+U single point, 2 runs (24 atoms, 6 k-points, spin-polarised): 17 to 22 s each on 4 vCPUs (Intel Xeon).", "PBEsol+U search for the lowest filling of the orbitals (24 atoms, 6 k-points, spin-polarised, light settings): 2.8 min on 4 vCPUs (Intel Xeon).", "Together these used 6.0 vCPU-hours."]}}